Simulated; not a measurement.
{"series": "Loss of OH2 from M(NMe2)4(OH2) as a neutral molecule, in the gas", "what_changes": "the central atom, M", "about": "These values are gathered from the members' own records, and the series may have further members that aren't given here. A pair of members is compared in the methods that have both. The methods disagree on it if two put it in opposite orders, each by more than any stated margin, and it's otherwise too close to tell if one is within that margin. Signs are counted likewise. A percentage is null where the mean size is within the margin. Agreement between methods doesn't show that they're right.", "quantities": [{"quantity": "the reaction's enthalpy at 298 K, in kJ/mol", "methods_and_checks": ["Single points, in Gaussian bases, on PBE0-D3(BJ) structures, with shared vibrational and spin–orbit terms. CCSD(T) is in a triple-zeta basis, with MP2's correction to quadruple zeta. A member may never have been made. The check that follows covers only the members that are marked as within it. On 25 measured binding enthalpies of neutral ligands (mostly CO on transition metals, and amines and ethers on group 13), ωB97M-V is off by a mean of 13 kJ/mol (12%), and misses the marks that were set beforehand."], "members": [{"member": "Ti(NMe2)4(OH2)", "note": "In the lowest form found, OH2 is only loosely held, over 1.3 times the sum of the covalent radii from the centre.", "ωB97M-V": 20.0, "PBE0-D3(BJ)": 21.2, "r²SCAN-D4": 23.0, "ωB97M(2)": 20.4, "CCSD(T)": 20.4}, {"member": "Zr(NMe2)4(OH2)", "ωB97M-V": 31.9, "PBE0-D3(BJ)": 28.0, "r²SCAN-D4": 30.7, "ωB97M(2)": 29.8, "CCSD(T)": 30.3}, {"member": "Hf(NMe2)4(OH2)", "note": "By the learned potential, Hf(NMe2)4(OH2) has a rearranged form, with 1 O–H bond broken and 1 N–H bond formed, that is about 74 kJ/mol lower. The values are for the intact form.", "ωB97M-V": 31.7, "PBE0-D3(BJ)": 27.4, "r²SCAN-D4": 31.2, "ωB97M(2)": 30.4, "CCSD(T)": 30.1}], "agreement": {"margin": 4.0, "all methods": {"on_each_member's_sign": {"agree": 3, "disagree": 0}, "on_each_pair's_order": {"agree": 2, "disagree": 0, "too_close_to_tell": 1}}, "PBE0-D3(BJ) against ωB97M-V": {"on_each_member's_sign": {"agree": 3, "disagree": 0}, "on_each_pair's_order": {"agree": 2, "disagree": 0, "too_close_to_tell": 1}, "mean_difference": -2.33, "mean_absolute_difference_as_percent_of_the_mean_size": 11.2, "mean_absolute_difference_in_changes_between_members_as_percent_of_their_mean_size": 46.2}, "r²SCAN-D4 against ωB97M-V": {"on_each_member's_sign": {"agree": 3, "disagree": 0}, "on_each_pair's_order": {"agree": 2, "disagree": 0, "too_close_to_tell": 1}, "mean_difference": 0.433, "mean_absolute_difference_as_percent_of_the_mean_size": 5.6, "mean_absolute_difference_in_changes_between_members_as_percent_of_their_mean_size": 35.3}, "ωB97M(2) against ωB97M-V": {"on_each_member's_sign": {"agree": 3, "disagree": 0}, "on_each_pair's_order": {"agree": 2, "disagree": 0, "too_close_to_tell": 1}, "mean_difference": -1.0, "mean_absolute_difference_as_percent_of_the_mean_size": 4.5, "mean_absolute_difference_in_changes_between_members_as_percent_of_their_mean_size": 21.0}, "CCSD(T) against ωB97M-V": {"on_each_member's_sign": {"agree": 3, "disagree": 0}, "on_each_pair's_order": {"agree": 2, "disagree": 0, "too_close_to_tell": 1}, "mean_difference": -0.933, "mean_absolute_difference_as_percent_of_the_mean_size": 4.3, "mean_absolute_difference_in_changes_between_members_as_percent_of_their_mean_size": 16.8}}}, {"quantity": "the length of the bond that breaks, in Å", "methods_and_checks": ["Relaxed in PBE0-D3(BJ), in the DFT code. On 33 measured gas-phase bond lengths, PBE0-D3(BJ) is off by a mean of 0.009 Å (0.5%), and passes the marks that were set beforehand."], "members": [{"member": "Zr(NMe2)4(OH2)", "PBE0-D3(BJ)": 2.587}, {"member": "Hf(NMe2)4(OH2)", "PBE0-D3(BJ)": 2.549}]}]}